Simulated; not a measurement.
{"formula": "MoC", "space_group": "P-6m2", "property": "shifts of the vibrations at Γ with pressure", "method": {"name": "harmonic modes at Γ, from force constants by perturbation theory in r²SCAN, in cells with 2% less and more volume, with the shape and atoms relaxed", "program": "The DFT code, with our own scripts for the modes and their slopes", "known_error": "In our only test on a metal, Sb, the slope was nearly twice the measured one, while in 14 insulators without moments, half of 62 measured slopes, all under 10 cm⁻¹ per GPa, were met within 0.4."}, "notes": ["A Grüneisen parameter is −d ln ν/d ln V, and a slope is that times the frequency over the bulk modulus, both at zero pressure and 0 K.", "In our tests, two codes' Grüneisen parameters differed by up to 0.15 for lines above 170 cm⁻¹, and mostly by up to 0.4 for those from 90 to 150, and none under 90 was compared.", "The k-points can move a metal's low modes far: in our tests a denser mesh raised one by half in one metal, and made a large imaginary one real in another."], "caution": "Some of these results are doubtful; see the notes after them.", "values": {"highest_mode_slope_cm-1_per_GPa": 2.8, "highest_mode_gruneisen_parameter": 1.67, "least_gruneisen_parameter_of_modes_from_50_cm-1": 1.67, "modes": [{"frequency_cm-1": 513, "symmetry": "A2″", "allowed_in": "infrared", "gruneisen_parameter": 2.57, "slope_cm-1_per_GPa": 3.7, "kinetic_energy_and_motion": "C 89%"}, {"frequency_cm-1": 605, "symmetry": "E′", "allowed_in": "Raman and infrared", "gruneisen_parameter": 1.67, "slope_cm-1_per_GPa": 2.8, "kinetic_energy_and_motion": "C 89%"}], "bulk_modulus_GPa": 361, "percent_change_of_axes_for_1_percent_of_volume": {"a": 0.37, "c": 0.27}}, "structure": {"cell": {"a": 2.911, "c": 2.817}, "sites": [["Mo", "1a", 0, 0, 0], ["C", "1d", "1/3", "2/3", 0.5]], "relaxed_in": "r²SCAN", "starting_structure": "a calculated one from the Materials Project"}, "ground_state": {"method": "r²SCAN", "program": "dft", "energy_above_hull_meV_per_atom": 0, "magnetic_order": "none"}, "notes_on_the_results": {"notes": ["If it's really a metal, free electrons largely hide the infrared lines.", "A separate calculation of its harmonic spectrum, by frozen waves, found no imaginary mode at its own wavevectors."]}, "run_times": {"this_property": ["r²SCAN relaxation in a fixed cell, 5 runs (2 atoms, 12,696 k-points, 1 step): 10 to 23 s each on 4 vCPUs (AMD EPYC), summing to 77 s.", "r²SCAN DFPT Γ-point phonons with their ground state, 3 runs (2 atoms, 11,132 k-points): 27 to 83 s each on 16 vCPUs (AMD EPYC), summing to 2.6 min.", "Together these used 47 vCPU-minutes."]}}